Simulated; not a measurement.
{"formula": "NH4CdBr3", "space_group": "Pnma", "property": "refractive index and optical absorption", "method": {"name": "r²SCAN+rVV10 by independent particles, moved to HSE06's gap, without excitons, local fields, phonons or spin–orbit coupling", "program": "dft", "known_error": "In our tests on 54 crystals with direct gaps over 1.2 eV, it missed the refractive index measured below the gap by 3% on average, while Abbe numbers were about a quarter too high, and absorption near the edge was often only half the measured."}, "notes": ["Local fields would lower the index and the absorption most for light polarised perpendicular to its chains.", "The onsets rest on HSE06's gap, which is too narrow in such halides, and leave out excitons, which lower a real edge and so take back part of that error. In our tests on five, that gap lay from 1.5 eV under the measured edge of absorption to 0.3 above it.", "The remaining notes are on the crystal's structure and ground state.", "The gap in r²SCAN+rVV10 is typically 20 to 30% too narrow, by our tests."], "caution": "Some of these results are doubtful; see the notes after them.", "structure": {"cell": {"a": 9.53, "b": 4.134, "c": 15.418}, "sites": [["N", "4c", 0.0512, 0.25, 0.1743], ["H", "4c", 0.0801, 0.25, 0.1104], ["H", "4c", 0.1381, 0.25, 0.2134], ["H", "8d", -0.011, 0.0517, 0.1868], ["Cd", "4c", 0.3372, 0.25, 0.9443], ["Br", "4c", 0.2198, 0.25, 0.7854], ["Br", "4c", 0.3321, 0.25, 0.5055], ["Br", "4c", 0.475, 0.25, 0.1047]], "relaxed_in": "r²SCAN+rVV10", "starting_structure": "a calculated one from the Materials Project"}, "values": {"refractive_index_at_long_wavelengths": 1.88, "electronic_permittivity": 3.55, "refractive_index_at_589_nm": 1.93, "refractive_index_at_589_nm_by_polarisation": {"along a": 1.93, "along b": 1.95, "along c": 1.91}, "birefringence_at_long_wavelengths": 0.034, "birefringence_at_589_nm": 0.038, "abbe_number": 27, "onset_of_direct_absorption_at_1_per_μm_eV": 4.23, "onset_above_band_gap_eV": 0.17, "onset_of_direct_absorption_at_10_per_μm_eV": 5.0, "direct_absorption_at_589_nm_per_μm": 0, "efficiency_of_an_ideal_solar_cell_0.5_μm_thick_by_direct_absorption_percent": 0.0}, "ground_state": {"method": "r²SCAN+rVV10", "program": "dft", "energy_above_hull_meV_per_atom": 0, "magnetic_order": "none"}, "notes_on_the_results": {"notes": ["Every transition is moved up by 0.65 eV, which makes the least direct gap 4.19 eV, as in HSE06. The band gap in HSE06 is 4.06 eV, and without phonons nothing is absorbed between the two.", "The transition across r²SCAN+rVV10's least direct gap, at Γ, is allowed: its Kane energy 2|p|²/m is 2.16 eV, as a mean over polarisations (6.5 along a, 0.00 along b and 0.00 along c). Another strong transition lies only 0.06 eV higher, and isn't counted.", "Some polarisation reaches 1 per μm at 4.19 eV, and at 4.46 eV all of them do, a spread of 0.26 eV. By axis, it is first reached at 4.19 eV along a, 4.27 eV along b and 4.46 eV along c.", "Up to 11 eV, the mean ε₂, smoothed, has a peak of 5.6 at 7.6 eV.", "Spin–orbit coupling, which is left out, narrows the band gap by 0.06 eV, and may move the onsets by as much."]}, "run_times": {"this_property": ["HSE06 single point with band energies (36 atoms, 10 k-points, bands at 7 k-points): 49 s on 16 vCPUs (AMD EPYC).", "r²SCAN+rVV10 single point with independent-particle optics, 2 runs (36 atoms, 36 k-points): 20 s (1 k-point for the optics, 67 empty bands) and 5.2 min (122 empty bands) on 16 vCPUs (AMD EPYC).", "Together these used 1.7 vCPU-hours."]}}